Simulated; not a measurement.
{"material": "Pmmn Cu₃Al(100) on P4₂/mnm CrO₂(101)", "family": "joints between two conductors", "design": {"substrate": "CrO2", "film": "Cu3Al", "fit": 1}, "method": "One abrupt interface between two stoichiometric slabs in vacuum, at 0 K, with the film strained to the substrate. Indices are on the axes of each space group's standard setting. Each crystal was relaxed beforehand in r²SCAN+rVV10 in VASP. The learned potential PET-MAD ranked its faces and endings, and with D3 chose the arrangement, and but for magnetic metals and some other magnets set the film's thinning and inner displacements and each slab's far face, which DFT holds as they are. r²SCAN+rVV10 in our DFT code (PAW, 480 eV, dipole correction) relaxed up to 6 Å on each side of the interface, and the same atoms of each slab alone, for up to three pairs of endings. The values are those of the pair with the highest work of separation less the cost of its two cuts, which is the potential's less what the bare slabs gain in DFT.", "check_against_measurements": {"summary": "The works were compared with published values for 30 pairs. The 6 pairs of solid elements, whose values rest on estimated surface energies, were 0.27 J/m² off (root mean square), but the 24 of a metal on a carbide, nitride or boride, mostly measured as liquid drops and then raised by 28% (the median by which the solid metals' calculated surface energies exceed their liquids' measured surface tensions), were 1.3 J/m² too high on average, and their differences hardly beat predicting none (1.15 against 1.26 J/m²). The work functions of 41 faces, nearly all of elements, were 0.31 eV off, and 0.11 eV too low on average. Works between other compounds, and the distance, are unchecked. About a fifth of the library was added after this comparison: most of its magnets, ordered alloys and semimetals, every crystal of over 24 atoms, and those with Pr, Nd or a noble gas.", "properties": {"work of separation": {"bar": "missed, with an error in a change of 1.18 J/m², against a bar of 0.45 and 1.44 for predicting no change", "least_change_taken_as_resolved": "1.45 J/m²"}, "contact potential": {"bar": "missed, with an error in a change of 0.41 eV, against a bar of 0.30 and 0.82 for predicting no change", "least_change_taken_as_resolved": "0.45 eV"}}}, "warnings": ["r²SCAN often makes a magnetic metal's moments too large, as it may CrO₂'s.", "Nothing tests how far the two crystals would react in time, or whether this interface could be grown. Other faces, endings or oxygen contents can give very different values."], "substrate": {"formula": "CrO2", "space_group": "P4_2/mnm", "lattice_lengths_A": [4.406, 4.406, 2.914], "face": "(101)", "cells_in_the_ending": 1, "outer_planes_before_relaxing": "O₂, Cr₂ at 0.7 Å, O₂ at 1.5 Å, O₂ at 2.4 Å", "on_the_relaxed_bare_face": "each element's outermost atom lies at a depth of 0.0 Å for O and 0.8 Å for Cr", "bare_work_function_eV": 5.98}, "film": {"formula": "Cu3Al", "space_group": "Pmmn", "lattice_lengths_A": [4.175, 5.096, 4.498], "face": "(100)", "cells_in_the_ending": 1, "outer_planes_before_relaxing": "Cu₃Al, Cu₃Al at 2.1 Å", "on_the_relaxed_bare_face": "each element's outermost atom lies at a depth of 0.0 Å for Al and 0.1 Å for Cu", "note": "The lattice lengths are the unstrained crystal's, and the bare levels the strained film's.", "bare_work_function_eV": 4.91}, "fit": "1 cell of Cu₃Al(100) on 1 of CrO₂(101), with [001] along [010], in 23.3 Å² and 54 atoms; the film is strained by +3.7% and −2.0% in the plane and −0.3% along its normal", "values": {"work_of_separation_J_per_m2": 2.96, "shortest_distance_across_A": 1.82, "contact_potential_eV": -1.07}, "standard_errors": {}, "definitions": {"work_of_separation_J_per_m2": "The energy to part the interface into two relaxed slabs, with the film still strained.", "shortest_distance_across_A": "The shortest distance between an atom of the substrate and one of the film.", "contact_potential_eV": "The film's work function less the substrate's, on the bare faces that join."}, "search": ["the learned potential PET-MAD, with D3's dispersion, relaxed 32 placings, and has a work of separation of 2.32 J/m² for this one", "CrO₂ ends, before relaxing and in one cell of its face, in O₂, Cr₂ at 0.7 Å, O₂ at 1.5 Å, O₂ at 2.4 Å", "Cu₃Al ends, before relaxing and in one cell of its face, in Cu₃Al, Cu₃Al at 2.1 Å", "the potential has no spin, and was given V in place of Cr", "in the search, magnetic CrO₂ kept its bulk's structure throughout"], "other_endings": [], "bonding": "shortest distance across 1.82 Å (Al–O, the film's atom first); contacts within 1.17 times their covalent radii and 0.7 Å of both atoms' shortest: Al–O 8.6 per nm² at 1.82–1.83 Å, Cu–O 17.2 per nm² at 2.02–2.31 Å, Cu–Cr 8.6 per nm² at 2.69–2.82 Å", "magnetism": ["bulk CrO₂ is ferromagnetic, with 2.3 µB on Cr and 2.0 µB for each formula unit, which came lowest from 7 collinear starts in VASP's r²SCAN before it was relaxed, by 91 meV for each magnetic atom; longer and non-collinear orders weren't tried, and the real crystal's may differ", "in our DFT code's spheres, which differ from VASP's, its magnetic atoms nearest the interface have 2.1 µB on Cr, against 1.7 µB on Cr at the bare face; inside the slab they have 1.9 µB on Cr", "with spins started as in the bulk, the joined cell has 21.9 µB, and its parts 20.0"], "moments_of_the_structures_atoms_bohr_magnetons": [-0.28, -0.28, 1.92, 1.92, -0.08, -0.08, -0.12, -0.12, 1.85, 1.85, -0.11, -0.11, -0.1, -0.1, 1.86, 1.87, -0.1, -0.1, -0.1, -0.1, 1.92, 1.93, -0.08, -0.08, -0.02, -0.01, 2.09, 2.12, 0.01, 0.01, 0.0, 0.0, 0.0, 0.0, 0.0, 0.0, 0.0, 0.0, 0.0, -0.0, -0.0, 0.0, 0.0, 0.0, 0.0, 0.0, -0.0, 0.0, -0.0, 0.0, 0.0, 0.0, 0.0, 0.0], "structure": {"cell_A": [[4.406, 0.0, 0.0], [0.0, 5.283, 0.0], [0.0, 0.0, 38.4]], "symbols": "O O Cr Cr O O O O Cr Cr O O O O Cr Cr O O O O Cr Cr O O O O Cr Cr O O Cu Cu Cu Al Cu Cu Cu Al Cu Cu Cu Al Cu Cu Cu Al Cu Cu Cu Al Cu Cu Cu Al", "substrate_atoms": 30, "positions_from_the_learned_potential_A": [[1.33, 0.04, 7.56], [0.87, 2.68, 7.56], [0.0, 1.15, 8.3], [2.2, 3.79, 8.3], [3.07, 2.26, 9.03], [3.54, 4.9, 9.03], [1.33, 3.71, 9.99], [0.87, 1.07, 9.99], [0.0, 4.82, 10.73], [2.2, 2.18, 10.73], [3.07, 0.65, 11.46], [3.54, 3.29, 11.46], [1.33, 2.1, 12.42], [0.87, 4.74, 12.42], [0.0, 3.22, 13.16], [2.2, 0.57, 13.16], [3.07, 4.33, 13.89], [3.54, 1.69, 13.89], [1.33, 0.5, 14.85], [0.87, 3.14, 14.85], [0.0, 1.61, 15.59], [2.2, 4.25, 15.59], [3.07, 2.72, 16.33], [3.54, 0.08, 16.33], [1.33, 4.17, 17.28], [0.87, 1.53, 17.28], [0.0, 0.0, 18.02], [2.2, 2.64, 18.02], [3.07, 1.11, 18.76], [3.54, 3.75, 18.76], [0.87, 0.58, 30.74], [3.07, 1.9, 30.75], [3.07, 4.54, 30.75], [0.87, 3.22, 30.84], [2.4, 3.22, 28.68], [0.2, 1.92, 28.69], [0.2, 4.53, 28.69], [2.42, 0.58, 28.7], [0.89, 0.58, 26.63], [3.09, 1.9, 26.63], [3.09, 4.55, 26.63], [0.88, 3.22, 26.63], [2.41, 3.22, 24.56], [0.2, 1.9, 24.57], [0.2, 4.54, 24.57], [2.42, 0.59, 24.56], [0.88, 0.57, 22.52], [3.1, 1.89, 22.46], [3.09, 4.58, 22.5], [0.87, 3.2, 22.53], [2.38, 3.32, 20.52], [0.26, 1.88, 20.41], [0.25, 4.5, 20.48], [2.34, 0.62, 20.36]], "relaxed_positions_A": [[1.33, 0.04, 7.56], [0.87, 2.68, 7.56], [0.0, 1.15, 8.3], [2.2, 3.79, 8.3], [3.07, 2.26, 9.03], [3.54, 4.9, 9.03], [1.33, 3.71, 9.99], [0.87, 1.07, 9.99], [0.0, 4.82, 10.73], [2.2, 2.18, 10.73], [3.07, 0.65, 11.46], [3.54, 3.29, 11.46], [1.33, 2.1, 12.42], [0.87, 4.74, 12.42], [0.0, 3.22, 13.16], [2.2, 0.57, 13.16], [3.08, 4.33, 13.9], [3.53, 1.69, 13.9], [1.32, 0.48, 14.85], [0.88, 3.12, 14.85], [0.01, 1.59, 15.56], [2.2, 4.23, 15.57], [3.12, 2.75, 16.36], [3.49, 0.11, 16.34], [1.33, 4.1, 17.32], [0.87, 1.47, 17.32], [-0.0, -0.09, 17.91], [2.21, 2.55, 17.93], [3.15, 1.09, 19.01], [3.37, 3.83, 18.99], [1.08, -0.22, 30.71], [3.29, 1.1, 30.72], [3.29, 3.74, 30.72], [1.09, 2.43, 30.8], [2.62, 2.42, 28.65], [0.42, 1.12, 28.65], [0.42, 3.73, 28.65], [2.63, -0.22, 28.67], [1.1, -0.22, 26.6], [3.31, 1.1, 26.59], [3.31, 3.75, 26.59], [1.09, 2.43, 26.59], [2.65, 2.42, 24.52], [0.43, 1.09, 24.53], [0.43, 3.76, 24.52], [2.62, -0.22, 24.54], [1.09, -0.21, 22.4], [3.27, 1.04, 22.48], [3.27, 3.79, 22.46], [1.03, 2.43, 22.5], [2.51, 2.41, 20.6], [0.34, 1.13, 20.44], [0.38, 3.72, 20.42], [2.45, -0.25, 20.03]], "largest_force_eV_per_A": 0.041}, "run_times": ["structure search with the learned potential PET-MAD and D3 (54 atoms): 101 s on 16 vCPUs (AMD EPYC).", "r²SCAN+rVV10 relaxation of a slab in our DFT code, 4 runs (24 to 54 atoms): 21 to 1,087 s each on 16 vCPUs (AMD EPYC, Intel Xeon).", "r²SCAN+rVV10 single point of a slab in our DFT code, 3 runs (24 to 54 atoms): 19 to 336 s each on 16 vCPUs (AMD EPYC)."]}